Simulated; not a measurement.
{"formula": "CsLiCeCl5", "space_group": "C2/c", "property": "magnetic ground state among collinear orders", "method": {"name": "r²SCAN+U (U = 1 eV on Ce)", "program": "dft", "known_error": "On oxides and halides of Ce and uranium we have tested it on only two measured magnets, which are too few to give its error."}, "notes": ["The moments are spins alone, and a site's is that within a sphere whose radius is about 0.4 of its atom's shortest bond.", "The electrons with a U may settle in several states, and this is the lowest that a search found in this cell. The moment on Ce is the spin alone, without the orbital moment, which opposes the spin and is usually larger.", "In our tests on UO₂, CeO₂ and CeF₃, the gap in r²SCAN+U was about 1 to 3 eV too narrow (against the measured gaps in Chen and Kaltsoyannis, J. Phys. Chem. C 126, 11426, 2022; Lukens et al., Chemical Science, 2023; and Itoh et al., Journal of Luminescence, 2009)."], "caution": "Some of these results are doubtful; see the notes after them.", "values": {"magnetic_order": "antiferromagnetic", "kind_of_order_is_decided_in_this_method": false, "net_moment_μB_per_formula_unit": 0.0, "site_moments_μB": {"Ce": [0.99, -0.99]}, "list_of_orders": [{"order": "the ground state's order (spins opposed in all of the Ce–Ce pairs at 5.19 Å and none at 7.76 Å)", "energy_meV_per_magnetic_atom": -0.1}, {"order": "spins opposed in all of the Ce–Ce pairs at 5.19 Å and all at 7.76 Å", "energy_meV_per_magnetic_atom": -0.1}, {"order": "spins opposed in half of the Ce–Ce pairs at 5.19 Å and all at 7.76 Å", "energy_meV_per_magnetic_atom": 0.0}, {"order": "spins opposed in half of the Ce–Ce pairs at 5.19 Å and none at 7.76 Å", "energy_meV_per_magnetic_atom": 0.0}, {"order": "parallel spins", "energy_meV_per_magnetic_atom": 0}]}, "structure": {"cell": {"a": 9.242, "b": 12.48, "c": 10.384, "beta": 112.85}, "sites": [["Cs", "4e", 0, 0.3469, 0.25], ["Li", "4e", 0, 0.6917, 0.25], ["Ce", "4a", 0, 0, 0], ["Cl", "4e", 0, 0.0762, 0.25], ["Cl", "8f", 0.0994, 0.2021, 0.6085], ["Cl", "8f", 0.1953, 0.426, 0.9162]], "relaxed_in": "r²SCAN+U (U = 1 eV on Ce)", "starting_structure": "a calculated one from the Alexandria database"}, "ground_state": {"method": "r²SCAN+U", "program": "dft", "energy_above_hull_meV_per_atom": 47}, "notes_on_the_results": {"notes": ["By their coarse meshes of k-points, the list's energies can be several meV off.", "The lowest orders that were compared lie within 1 meV per magnetic atom of each other, so in this method the crystal would order only below about 10 K, if at all, unless other pairs of spins couple more strongly.", "The magnetic order is undecided, since the lowest states are too close to rank with confidence. One of them has a net moment of 1.0 μB per formula unit, and the values are for another. Spins are opposed in all of the Ce–Ce pairs at 5.19 Å. The spins form alternating (001) layers, 4.8 Å apart.", "This is the lowest state found from eight collinear starts. The list's distances and energies, per Ce, are from rougher runs with fewer k-points, on the structure relaxed from parallel spins. With the full k-points, and relaxed only where that promised a gain, this state lies 0.1 meV per Ce below parallel spins. Relaxing this order promised next to no gain, so its structure is the one to which the parallel start relaxed. The gap depends on the order: in r²SCAN+U and on the same k-points, another state, with a net moment of 1.0 μB per formula unit, has a gap that is 0.06 eV narrower. The list leaves out further states, from 0.0 up."]}}